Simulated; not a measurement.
{"material": "amorphous SiO₂/largely crystalline HfO₂ with an oxide layer of 75% Sm and 25% Zr", "family": "dipole layers between amorphous silica and largely crystalline hafnia", "design": {"dopant": "Zr", "codopant": "Sm", "share": 75}, "added_cations_1e14_per_cm2": {"Sm": 5.44, "Zr": 1.81}, "method": "Learned potentials made this structure. NEP89 quenched the two films, and PET-MAD relaxed them, and then, with every mass set to 25 u, melted the middle of the stack at 5000 K, held it at 3200 K for 4.5 ps, cooled it to 1400 K in 9 ps and then to 100 K, and relaxed it. r²SCAN in our DFT code at 500 eV (PAW, Γ point, dipole correction) then relaxed it for up to 12 steps, towards 0.12 eV/Å. Atoms tagged 0 stayed where the potentials put them, and those tagged 2 moved as one body. The undoped stacks' and crystalline oxides' values were calculated beforehand in our DFT code, with the same PAW files. A threshold shift is the vacuum step of a blank, which is the same stack with a layer of HfO₂, less this stack's. The learned potential is poor for open 4f shells, so it melted Y in place of Sm, and only the DFT relaxation tells the two apart. There Sm is trivalent, with its 4f electrons held in the core, so their levels are left out of the gap.", "check_against_measurements": "This method missed its check: for six elements, differences between mean shifts were 0.32 V off, where 0.25 was allowed and predicting no change gives 0.44. That supports a large change's direction, and not its size. The other quantities are unchecked. No measured shift was compared for Sm. No measured shift was compared for Zr.", "limits": "There is no silicon channel, gate metal or fixed charge, and the layer was put at the interface by hand. The potentials have no explicit long-range electrostatics. PET-MAD's energies favour large dipoles more than r²SCAN's do, so it probably exaggerates differences between layers. The slab's free faces can set its gap. The melt's height is fixed by an assumed volume for each oxide, which the added thickness mostly repeats.", "note": "This is one small glass. Its step scatters from glass to glass by 0.6 to 1.2 V, depending on the layer, so only the mean of many is a prediction. A state's shares are as our DFT code divides it among the atoms, and another division would give other shares.", "caution": "Some of these results are doubtful; see the notes after them.", "zero_of_the_shifts": "The blank only adds HfO₂ to HfO₂, which should shift nothing, yet its vacuum step lies 0.26 ± 0.05 V from that of the stack with no layer, for an unknown cause. So the zero of these shifts is unsure by about that much, and those from the blank were mostly more negative than the measured ones.", "threshold_shift_of_all_cells_V": {"mean": -0.406, "standard_error": 0.067, "cells": 128, "mean_from_the_stack_with_no_layer": -0.142}, "r2SCAN": {"vacuum_step_hafnia_less_silica_eV": -2.029, "slab_gap_eV": 3.811, "highest_filled_state_shares": {"O": 0.95, "Si": 0.02, "Hf": 0.0, "Sm": 0.01, "Zr": 0.01}, "lowest_empty_state_shares": {"O": 0.4, "Si": 0.0, "Hf": 0.6, "Sm": 0.0, "Zr": 0.0}, "threshold_shift_V": 0.606, "largest_force_left_eV_per_angstrom": 0.157, "dopants": {"Sm": {"effective_coordination_number": 5.39, "oxygen_bond_angstrom": 2.321, "share_of_its_oxygens_on_Si": 0.4, "share_of_its_oxygens_on_Hf": 0.48}, "Zr": {"effective_coordination_number": 4.72, "oxygen_bond_angstrom": 2.055, "share_of_its_oxygens_on_Si": 0.7, "share_of_its_oxygens_on_Hf": 0.1}}, "Si_O_Si_bridges": 41, "oxygens_on_one_Si": 14, "O_O_bonds": 0}, "structure_from_the_learned_potentials": {"cell_angstrom": [10.5, 10.5, 29.0], "elements": "O O Si O O O O O O Si Si O Si Si Si O O O Si O O O Si O O O Si Si O O Si O O O Si O Si O O Si O O O O O Si O Si O Si Si O O Si Si Si O O O O O Si O O O O Si Si O O O O Hf Hf O Hf O O Hf O Hf O O Hf Hf O Hf O Hf O O O O O O Hf O O O O O Hf O Hf O O Hf Hf O O Hf O O O O O O O O O Hf O O O O Hf O O Hf Hf Hf O O Hf O Hf Hf O O O O O Hf O O O O O O Sm O Zr O Sm O Sm O O Zr O Sm O O Sm Sm", "tags": "100001000111110101000100000111101001000111011101100111001001000100101010111212121111222121222211111122111121212122212122121122121111222222221122111111111111111111111", "positions_angstrom": [[5.622, 4.142, 10.036], [2.27, 1.735, 8.22], [4.449, 5.534, 6.022], [8.019, 7.15, 5.029], [8.524, 3.012, 6.254], [10.234, 7.219, 10.371], [5.318, 6.712, 5.281], [0.569, 9.319, 8.469], [6.514, 10.289, 7.52], [2.775, 0.74, 9.41], [3.32, 6.958, 11.634], [5.928, 8.885, 9.659], [1.314, 10.296, 16.225], [2.649, 1.448, 11.643], [6.81, 8.898, 8.337], [9.922, 3.71, 13.024], [5.598, 1.404, 5.656], [8.341, 9.028, 8.938], [6.651, 0.181, 5.921], [6.735, 7.722, 7.227], [9.37, 0.597, 7.673], [9.895, 9.311, 13.09], [8.494, 4.187, 7.366], [1.124, 5.967, 8.145], [9.398, 8.479, 6.72], [2.342, 7.92, 6.998], [1.857, 1.486, 6.632], [9.595, 3.844, 9.982], [3.86, 1.4, 10.447], [3.513, 5.48, 12.421], [8.98, 2.58, 12.298], [7.057, 4.287, 8.067], [6.276, 5.236, 12.228], [2.818, 5.676, 5.928], [5.484, 4.293, 8.411], [2.092, 2.944, 11.841], [4.62, 2.615, 6.154], [8.17, 0.663, 5.485], [8.886, 5.684, 6.95], [5.9, 8.364, 11.196], [2.915, 0.807, 13.055], [7.388, 7.906, 11.759], [1.88, 10.378, 6.4], [4.782, 7.183, 11.006], [1.401, 2.43, 18.401], [0.852, 6.245, 9.75], [4.791, 5.529, 7.617], [5.0, 5.282, 13.239], [5.375, 9.278, 12.42], [1.972, 9.331, 7.633], [1.638, 6.504, 6.678], [9.617, 2.449, 10.797], [9.905, 5.123, 15.676], [6.85, 4.21, 11.142], [9.27, 1.555, 6.35], [6.573, 7.714, 5.607], [2.284, 6.504, 10.458], [0.367, 1.914, 6.073], [4.869, 4.063, 5.422], [9.156, 1.347, 13.324], [4.868, 2.918, 7.756], [9.285, 6.987, 6.068], [3.149, 9.836, 8.625], [7.396, 2.91, 12.007], [9.59, 3.572, 8.394], [6.321, 9.27, 5.135], [9.429, 10.448, 14.144], [9.541, 9.507, 7.976], [1.656, 0.583, 10.605], [3.066, 2.214, 5.834], [0.418, 4.74, 10.361], [0.346, 6.641, 5.676], [4.968, 4.145, 19.856], [8.284, 4.507, 19.875], [9.87, 8.509, 19.794], [3.1, 0.675, 22.434], [6.737, 3.3, 19.58], [8.349, 9.767, 21.955], [5.016, 9.713, 19.769], [6.598, 7.362, 23.968], [9.96, 1.683, 18.328], [9.326, 2.547, 16.778], [10.143, 5.646, 20.389], [8.491, 6.428, 16.058], [10.099, 5.923, 22.445], [3.095, 4.549, 23.918], [8.353, 3.258, 23.541], [5.302, 9.604, 15.236], [4.851, 8.51, 23.539], [6.578, 0.407, 20.401], [1.351, 7.039, 22.152], [4.848, 1.794, 22.148], [4.85, 7.041, 22.15], [3.097, 9.799, 23.902], [10.167, 7.416, 16.82], [8.28, 9.823, 19.877], [3.32, 2.971, 19.866], [0.721, 10.355, 17.812], [10.135, 0.519, 20.28], [1.817, 8.929, 15.54], [10.098, 7.361, 23.968], [3.1, 5.922, 22.445], [1.715, 7.952, 19.017], [1.425, 4.004, 19.815], [6.827, 8.518, 19.559], [9.86, 3.225, 19.669], [6.598, 5.925, 22.442], [3.35, 1.672, 18.047], [10.103, 2.108, 23.961], [8.367, 0.344, 18.196], [8.35, 8.513, 23.54], [4.386, 3.084, 17.359], [8.354, 4.517, 21.962], [1.354, 1.793, 22.143], [1.345, 9.765, 21.954], [4.863, 5.482, 18.356], [6.602, 9.805, 23.911], [4.564, 8.002, 18.72], [4.855, 9.766, 21.956], [10.104, 4.551, 23.919], [1.166, 9.705, 19.778], [3.099, 2.105, 23.968], [6.568, 5.78, 20.305], [1.299, 5.378, 18.373], [4.845, 4.515, 21.962], [4.849, 3.258, 23.543], [8.454, 6.025, 18.44], [6.6, 4.552, 23.913], [3.102, 6.588, 18.449], [6.434, 6.871, 18.357], [10.367, 6.873, 18.739], [3.08, 5.546, 20.286], [8.348, 7.042, 22.15], [10.101, 0.674, 22.435], [6.599, 2.111, 23.964], [1.35, 8.509, 23.539], [6.599, 0.676, 22.436], [3.102, 7.359, 23.971], [10.099, 9.803, 23.91], [8.351, 1.793, 22.148], [1.717, 4.442, 14.493], [3.037, 0.059, 20.04], [1.352, 3.258, 23.541], [1.35, 4.514, 21.96], [8.272, 4.712, 10.458], [5.182, 6.587, 14.185], [7.219, 8.103, 16.885], [2.53, 0.869, 16.333], [8.078, 10.041, 14.901], [1.182, 6.614, 15.267], [4.968, 0.343, 18.151], [9.443, 7.554, 12.287], [8.465, 7.097, 14.179], [6.721, 10.236, 16.677], [6.718, 5.618, 16.592], [0.001, 3.155, 15.139], [3.038, 6.279, 16.49], [0.444, 6.428, 13.039], [1.417, 4.607, 12.583], [2.771, 8.003, 12.677], [6.592, 8.321, 14.046], [0.123, 0.432, 15.221], [4.877, 3.977, 14.126], [4.735, 4.825, 16.065], [3.537, 9.556, 13.968]]}, "structure_after_r2SCAN": {"cell_angstrom": [10.5, 10.5, 29.0], "elements": "O O Si O O O O O O Si Si O Si Si Si O O O Si O O O Si O O O Si Si O O Si O O O Si O Si O O Si O O O O O Si O Si O Si Si O O Si Si Si O O O O O Si O O O O Si Si O O O O Hf Hf O Hf O O Hf O Hf O O Hf Hf O Hf O Hf O O O O O O Hf O O O O O Hf O Hf O O Hf Hf O O Hf O O O O O O O O O Hf O O O O Hf O O Hf Hf Hf O O Hf O Hf Hf O O O O O Hf O O O O O O Sm O Zr O Sm O Sm O O Zr O Sm O O Sm Sm", "tags": "100001000111110101000100000111101001000111011101100111001001000100101010111212121111222121222211111122111121212122212122121122121111222222221122111111111111111111111", "positions_angstrom": [[5.612, 4.085, 10.028], [2.27, 1.735, 8.22], [4.449, 5.534, 6.022], [8.019, 7.15, 5.029], [8.524, 3.012, 6.254], [10.084, 7.132, 10.274], [5.318, 6.712, 5.281], [0.569, 9.319, 8.469], [6.514, 10.289, 7.52], [2.757, 0.719, 9.397], [3.235, 6.782, 11.642], [5.854, 8.842, 9.608], [1.055, 10.223, 16.169], [2.528, 1.446, 11.582], [6.81, 8.898, 8.337], [9.969, 3.331, 13.068], [5.598, 1.404, 5.656], [8.33, 9.044, 8.946], [6.651, 0.181, 5.921], [6.735, 7.722, 7.227], [9.37, 0.597, 7.673], [9.789, 8.978, 13.136], [8.494, 4.187, 7.366], [1.124, 5.967, 8.145], [9.398, 8.479, 6.72], [2.342, 7.92, 6.998], [1.857, 1.486, 6.632], [9.559, 3.778, 9.983], [3.813, 1.339, 10.483], [3.465, 5.242, 12.253], [8.94, 2.345, 12.244], [7.057, 4.287, 8.067], [6.221, 5.095, 12.244], [2.818, 5.676, 5.928], [5.484, 4.293, 8.411], [2.0, 2.947, 11.558], [4.62, 2.615, 6.154], [8.17, 0.663, 5.485], [8.886, 5.684, 6.95], [5.746, 8.315, 11.129], [2.623, 0.92, 13.062], [7.212, 7.802, 11.691], [1.88, 10.378, 6.4], [4.652, 7.112, 10.965], [1.07, 2.362, 18.25], [0.766, 6.192, 9.728], [4.791, 5.529, 7.617], [4.873, 4.967, 13.149], [5.171, 9.203, 12.344], [1.972, 9.331, 7.633], [1.638, 6.504, 6.678], [9.567, 2.352, 10.73], [9.83, 4.887, 15.591], [6.826, 4.099, 11.142], [9.27, 1.555, 6.35], [6.573, 7.714, 5.607], [2.16, 6.495, 10.472], [0.367, 1.914, 6.073], [4.869, 4.063, 5.422], [8.96, 0.966, 13.061], [4.868, 2.918, 7.756], [9.285, 6.987, 6.068], [3.149, 9.836, 8.625], [7.373, 2.79, 11.979], [9.59, 3.572, 8.394], [6.321, 9.27, 5.135], [9.207, 10.195, 14.046], [9.541, 9.507, 7.976], [1.598, 0.52, 10.551], [3.066, 2.214, 5.834], [0.362, 4.689, 10.351], [0.346, 6.641, 5.676], [4.583, 3.876, 19.655], [7.93, 4.305, 19.773], [9.545, 8.3, 19.672], [2.767, 0.42, 22.319], [6.404, 3.086, 19.542], [8.017, 9.512, 21.841], [4.691, 9.491, 19.634], [6.266, 7.107, 23.854], [9.661, 1.544, 18.247], [9.092, 2.381, 16.673], [9.835, 5.436, 20.269], [8.265, 6.025, 15.897], [9.767, 5.668, 22.331], [2.763, 4.294, 23.804], [8.02, 3.003, 23.427], [5.01, 9.404, 15.188], [4.518, 8.255, 23.425], [6.257, 0.141, 20.293], [1.018, 6.784, 22.038], [4.516, 1.538, 22.034], [4.517, 6.786, 22.036], [2.765, 9.544, 23.787], [9.8, 7.218, 16.696], [7.988, 9.645, 19.761], [2.898, 2.711, 19.915], [0.487, 10.236, 17.754], [9.822, 0.306, 20.189], [1.642, 8.871, 15.56], [9.765, 7.106, 23.853], [2.767, 5.667, 22.331], [1.39, 7.764, 18.885], [1.062, 3.853, 19.727], [6.572, 8.493, 18.968], [9.515, 3.025, 19.609], [6.266, 5.67, 22.328], [2.967, 1.455, 18.136], [9.771, 1.853, 23.847], [8.137, 0.198, 18.124], [8.017, 8.258, 23.426], [4.131, 2.899, 17.668], [8.022, 4.262, 21.848], [1.021, 1.538, 22.029], [1.012, 9.51, 21.84], [4.556, 5.303, 18.23], [6.269, 9.55, 23.797], [4.256, 7.761, 18.724], [4.522, 9.511, 21.841], [9.772, 4.296, 23.805], [0.829, 9.474, 19.691], [2.767, 1.85, 23.854], [6.276, 5.616, 20.166], [0.986, 5.202, 18.252], [4.513, 4.26, 21.848], [4.516, 3.003, 23.429], [8.157, 5.808, 18.313], [6.268, 4.297, 23.799], [2.802, 6.403, 18.356], [6.166, 6.586, 18.136], [10.055, 6.67, 18.594], [2.753, 5.302, 20.161], [8.016, 6.787, 22.036], [9.769, 0.419, 22.321], [6.267, 1.856, 23.85], [1.017, 8.254, 23.425], [6.267, 0.421, 22.322], [2.77, 7.104, 23.857], [9.766, 9.548, 23.796], [8.018, 1.538, 22.034], [1.781, 4.363, 14.427], [2.704, -0.115, 19.941], [1.02, 3.002, 23.427], [1.017, 4.258, 21.846], [8.251, 4.65, 10.507], [4.95, 6.193, 14.207], [6.863, 7.685, 16.497], [2.142, 0.941, 16.251], [7.862, 9.796, 14.808], [0.972, 6.589, 15.098], [4.552, 0.109, 18.043], [9.225, 7.332, 12.172], [8.277, 6.725, 14.033], [6.474, 9.936, 16.674], [6.479, 5.192, 16.521], [0.182, 2.88, 15.237], [2.784, 6.146, 16.417], [0.224, 6.177, 12.869], [1.325, 4.466, 12.531], [2.656, 7.671, 12.826], [6.34, 8.012, 14.025], [-0.146, 0.252, 15.141], [4.743, 3.604, 13.939], [4.374, 4.5, 15.932], [3.299, 9.538, 13.866]]}, "notes_on_the_results": {"known_limit": "Where our DFT code holds a lanthanide's 4f shell in the core, it uses pslibrary's PAW files with an added f projector. That projector was set by agreement with VASP, so a repeat in VASP isn't wholly independent. "}, "run_times": ["melt and quench of 2 cells with the learned potential PET-MAD, 64 runs (165 atoms): 2,221 to 6,675 s each on 4 vCPUs (AMD EPYC, Intel Xeon).", "r²SCAN relaxation in our DFT code, 128 runs (165 atoms): 161 to 1,222 s each on 16 vCPUs (AMD EPYC, Intel Xeon).", "HSE06 single point in our DFT code, 4 runs (165 atoms): 526 to 1,057 s each on 16 vCPUs (AMD EPYC, Intel Xeon)."]}